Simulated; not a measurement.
{"formula": "CsNa3Hg", "space_group": "P2_1/m", "property": "orbital make-up of the electronic states", "method": {"name": "r²SCAN, with Löwdin's projections of the states", "program": "our DFT code", "known_error": "In our tests on 61 crystals, our DFT code and VASP agreed within 0.05 eV on a centre and 1 point on a share nine times in ten, but another choice of orbitals often changes a share by 10 to 60% of itself, and typically moves a centre by 0.1 eV, or by 0.3 for an early metal's d and 0.7 for a metal's p."}, "notes": ["Our DFT code projects the states on free atoms' orbitals, made orthogonal by Löwdin's method, and our own script averages over energy, so counts and shares are approximate.", "A shell's centre is the mean energy of the middle 80% of its filled states, over all its element's atoms, and its marks are the means around their 10% and 90% points. Its count includes its share of the bonds, so a formally empty shell has one too.", "Energies are from the Fermi level, and states are counted down to −17 eV. A shell may have gaps between its marks, so its centre is a mean and needn't be a level. Weight in a distant band can pull a mark far out, and the centre too.", "Densities of states are of both spins, and are converged to about 5%, except beside narrow peaks and in dips. Those at the Fermi level are averaged over about 0.1 eV, so beside a steep edge they take in its tail.", "The empty d shell of Cs isn't projected on, though those of Ca, Sr and Ba are. So the other atoms' figures take in part of that weight, and can read up to about a fifth higher than they would beside one of those three.", "These states are calculated without spin–orbit coupling, which would split Cs 5p and Hg 5d."], "caution": "Some of these results are doubtful; see the notes after them.", "values": {"filled_shells": {"Cs 5p": {"electrons_per_atom": 6.0, "centre_eV": -10.74, "lower_mark_eV": -10.9, "upper_mark_eV": -10.7}, "Hg 5d": {"electrons_per_atom": 10.0, "centre_eV": -7.53, "lower_mark_eV": -7.6, "upper_mark_eV": -7.5}}, "states_at_the_fermi_level_per_eV_per_atom": 0.5, "mean_states_per_eV_per_atom_in_ranges_from_the_fermi_level": {"−1.5 to 0 eV": 0.47, "−0.3 to 0 eV": 0.49, "0 to 0.3 eV": 0.47, "0 to 1.5 eV": 0.67}, "shares_at_the_fermi_level_percent": {"the rest": 100}, "states_at_the_fermi_level_per_eV_per_atom_of_its_element": {"Hg 5d": 0.005}}, "structure": {"cell": {"a": 9.224, "b": 5.035, "c": 9.618, "beta": 105.95}, "sites": [["Cs", "2e", 0.1829, 0.25, 0.1759], ["Na", "2e", 0.1301, 0.25, 0.6351], ["Na", "2e", 0.625, 0.25, 0.099], ["Na", "2e", 0.6231, 0.25, 0.466], ["Hg", "2e", 0.487, 0.25, 0.7475]], "relaxed_in": "r²SCAN", "starting_structure": "a calculated one from the Alexandria database"}, "ground_state": {"method": "r²SCAN", "program": "our DFT code", "energy_above_hull_meV_per_atom": 10, "magnetic_order": "none"}, "notes_on_the_results": {"notes": ["Within 1.5 eV of the Fermi level the density of states, per eV and atom and averaged over about 0.1 eV, is highest (0.85) at +1.20 eV. Within 1.5 eV of the Fermi level it is lowest (0.26) at −0.85 eV.", "The rest of the states lies in shells that aren't named, such as most elements' outer s, or in no orbital, as between the atoms. At the Fermi level it is so large that the named shells are a poor description. Most metals' empty p shells aren't projected on, so their neighbours' counts and shares take in part of that weight."]}, "run_times": {"this_property": ["Our DFT code, r²SCAN single point with density of states (10 atoms, 112 k-points, 728-point k-mesh for the density of states): 49 s on 16 vCPUs (Intel Xeon)."]}}